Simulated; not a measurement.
{"series": "Crystals of M(C12H21O)(C5Me5) (C12H21O is C=C(C=C([O-])C(C)(C)C)C(C)(C)C; C5Me5 is Cc1c(C)c(C)[c-](C)c1C)", "what_changes": "the metal M, or the crystal's form", "about": "These values are gathered from the members' own records, and the series may have further members that aren't given here. A pair of members is compared in the methods that have both. The methods disagree on it if two put it in opposite orders, each by more than any stated margin, and it's otherwise too close to tell if one is within that margin. Signs are counted likewise. A percentage is null where the mean size is within the margin. Agreement between methods doesn't show that they're right.", "quantities": [{"quantity": "the static energy of sublimation, in kJ/mol", "methods_and_checks": ["Plane-wave PAW DFT in VASP 6.6.1, at 520 eV, without spin–orbit coupling. rev-vdW-DF2 relaxed the crystal, with its cell and in its starting symmetry unless a mode at Γ proved clearly unstable, and the free molecule. r²SCAN-D4, r²SCAN+rVV10 and, in all but the dearest crystals, PBE0-D4 are single points on those structures. The compound is taken to stay this crystal and to evaporate whole: melting, other crystal forms, the loss of a ligand and decomposition weren't calculated, so a value doesn't show that it can be sublimed. In a check against measurements, rev-vdW-DF2 met our marks for enthalpies and temperatures, but missed our mark for changes between like compounds. They're mostly halides, carbonyls, cyclopentadienyls and β-diketonates, with no amide or alkoxide. Some vibrations, single points and gases' shapes were redone after its first scores. On 69 measured crystals the enthalpy's mean error was 13% in rev-vdW-DF2, 13% in r²SCAN-D4, 19% in r²SCAN+rVV10 and 11% in PBE0-D4, with biases of +8%, +3%, +17% and +3%. Part of that is the measurements', as two of one compound differ by 13% on average, in the 39 that have several. In rev-vdW-DF2 the change between 92 like pairs was off by 14 kJ/mol (81% of its mean size), with the right sign in 40 of the 53 changes of 10 kJ/mol or more. On 29, the kelvins at which a measured pressure is reached were off by 8%, 12%, 8% and 12%, in that order of methods, and the pressures by a mean 1.0, 1.6, 1.0 and 1.7 powers of ten. For the 16 metal-organics, hypothetical packings included, log10 of the calculated pressure over the measured one averaged +1.2, +1.9, +0.1 and +2.4, and 9 M(acac)3's entropies of sublimation were 12 to 20% too high, which r²SCAN+rVV10's high enthalpies offset. Hypothetical packings were off by 24% in 25 enthalpies and 15% in 6 temperatures, in rev-vdW-DF2. The worst temperature, ZrBr4's, was off by -44%."], "members": [{"member": "Ru(C12H21O)(C5Me5) in P2_12_12_1, COD 4060791", "rev-vdW-DF2": 124.3, "r²SCAN-D4": 107.6, "r²SCAN+rVV10": 129.0, "PBE0-D4": 100.2}, {"member": "Os(C12H21O)(C5Me5) in P2_12_12_1, hypothetical, packed as its analogue in COD 4060791", "rev-vdW-DF2": 124.8, "r²SCAN-D4": 108.2, "r²SCAN+rVV10": 129.1, "PBE0-D4": 101.7}], "agreement": {"margin": 2.0, "all methods": {"on_each_member's_sign": {"agree": 2, "disagree": 0}, "on_each_pair's_order": {"agree": 0, "disagree": 0, "too_close_to_tell": 1}}, "r²SCAN-D4 against rev-vdW-DF2": {"on_each_member's_sign": {"agree": 2, "disagree": 0}, "on_each_pair's_order": {"agree": 0, "disagree": 0, "too_close_to_tell": 1}, "mean_difference": -16.6, "mean_absolute_difference_as_percent_of_the_mean_size": 13.4, "mean_absolute_difference_in_changes_between_members_as_percent_of_their_mean_size": null}, "r²SCAN+rVV10 against rev-vdW-DF2": {"on_each_member's_sign": {"agree": 2, "disagree": 0}, "on_each_pair's_order": {"agree": 0, "disagree": 0, "too_close_to_tell": 1}, "mean_difference": 4.5, "mean_absolute_difference_as_percent_of_the_mean_size": 3.6, "mean_absolute_difference_in_changes_between_members_as_percent_of_their_mean_size": null}, "PBE0-D4 against rev-vdW-DF2": {"on_each_member's_sign": {"agree": 2, "disagree": 0}, "on_each_pair's_order": {"agree": 0, "disagree": 0, "too_close_to_tell": 1}, "mean_difference": -23.6, "mean_absolute_difference_as_percent_of_the_mean_size": 18.9, "mean_absolute_difference_in_changes_between_members_as_percent_of_their_mean_size": null}}}]}